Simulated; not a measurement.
{"formula": "Cu2HgSiSe4", "space_group": "Pmn2_1", "property": "point defect", "of": {"defect": "Li on Hg's site"}, "method": {"name": "r²SCAN supercell at one k-point, searched from several starting structures in PBEsol, corrected for its size, and set against HSE06's band edges", "program": "VASP 6.6.1, with our DFT code for the band edges and the permittivity, and pydefect 0.10.1 for the correction", "known_error": "Twenty-four acceptors' levels were 0.26 eV from measured ones on average, and mostly too deep; formation energies were 0.5 eV off for Schottky and Frenkel pairs, nearly all in halides, and a like calculation of neutral oxygen vacancies was 0.8 eV off."}, "notes": ["The remaining notes are on the crystal's structure and ground state.", "The ground state's two gaps alone don't show whether spin–orbit coupling has inverted the bands.", "r²SCAN puts Cu's and Ag's filled d levels too high, so such a compound's gap is typically 0.6 to 1.1 eV too narrow, and can close."], "caution": "Some of these results are doubtful; see the notes after them.", "structure": {"cell": {"a": 8.035, "b": 6.81, "c": 6.589}, "sites": [["Cu", "4b", 0.2517, 0.1738, 0], ["Hg", "2a", 0, 0.6493, 0.002], ["Si", "2a", 0, 0.3214, 0.4939], ["Se", "2a", 0, 0.2886, 0.8426], ["Se", "2a", 0, 0.6492, 0.4066], ["Se", "4b", 0.2268, 0.1574, 0.3642]], "relaxed_in": "r²SCAN", "starting_structure": "a calculated one from the Materials Project"}, "values": {"host_band_gap_eV": 1.05, "stable_charges": [0, -1], "transition_levels": [{"charges": "0/-1", "above_valence_band_eV": 0.04, "below_conduction_band_eV": 1.01, "kind": "shallow acceptor"}], "formation_energy_with_fermi_level_at_valence_band_top_eV": {"0": 0.6, "-1": 0.64}, "formation_energy_with_fermi_level_in_mid_gap_eV": 0.12, "growth_for_these_energies": {"favours_the_defect": "most", "chemical_potentials_from_elements_at_0_K_eV": {"Li": -2.08, "Hg": -0.06}, "in_equilibrium_with": ["solid Cu₃SiSe₄ from OQMD", "solid Li₂HgSiSe₄ from Alexandria"]}}, "ground_state": {"method": "r²SCAN", "program": "our DFT code", "energy_above_hull_meV_per_atom": 0, "magnetic_order": "none"}, "notes_on_the_results": {"notes": ["Charges from +1 to −1 were calculated, in a supercell of 48 atoms whose images lie 9.5 Å apart. There, at one mean-value k-point, away from Γ, VASP relaxed six defect structures with PBEsol, and then, with r²SCAN, the best at each charge that the defect held. A relaxation stops, often at its first step in the second functional, once it is predicted to gain under 4 meV more in the first or 8 meV in the second, and that gain is counted. One that runs out of steps may have up to 50 meV left. The size correction (after Kumagai and Oba) uses a static permittivity of 11.8 to 17.4 by axis, from our DFT code's perturbation theory with r²SCAN. That functional gives this crystal a direct gap of only 0.30 eV, so the permittivity is a rough one, from a coarse k-mesh that avoids the points of high symmetry.", "Aligned by the mean electrostatic potential, HSE06's valence-band top lies 0.58 eV below r²SCAN's, and its conduction-band bottom 0.16 eV above r²SCAN's, whose gap is 0.31 eV with the supercell's settings. These values leave out spin–orbit coupling, which narrows the ground state's gap by 0.02 eV. Unless it is said below, a deep level stays put while those edges move, so its depth changes by that edge's shift.", "The level (0/−1) is shallow: no deeper state of its hole was found by a search that began in PBEsol, and a hydrogen-like model with a calculated band mass of 0.55 free-electron masses binds it by roughly 0.037 eV.", "At a charge of −1, it has 4 Se at 2.56 to 2.62 Å, where Hg had 4 Se at 2.67 to 2.72 Å.", "With the Fermi level less than 0.40 eV below the conduction-band bottom its energy is below zero, so it would form until it had pushed the Fermi level back.", "Places off the site weren't searched at a charge of −1, and so small an ion may lie lower at one. Only the nearest neighbours are listed, so longer bonds may be left out."]}, "run_times": {"this_property": ["Our DFT code, HSE06 single point with band energies (16 atoms, 54 k-points, bands at 1 k-point): 3.5 min on 16 vCPUs (AMD EPYC).", "Our DFT code, r²SCAN single point with band energies (16 atoms, 54 k-points, bands at 4 k-points): 27 s on 4 vCPUs (AMD EPYC).", "Our DFT code, r²SCAN DFPT permittivity and Born charges with their ground state (16 atoms, 36 k-points): 6.0 min on 16 vCPUs (AMD EPYC).", "Our DFT code, r²SCAN DFPT Γ-point phonons with their ground state (16 atoms, 36 k-points): 62 min on 16 vCPUs (AMD EPYC).", "pydefect, finite-size charge corrections, 5 runs: 2 s each on 4 vCPUs, summing to 10 s.", "Its runs, timed or not, include those on the perfect crystal, and any on an element, but not those behind its hull of competing phases."]}}